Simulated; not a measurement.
{"series": "Loss of H from BiHₙ as a radical, in the gas", "what_changes": "the number of ligands, n", "about": "These values are gathered from the members' own records, and the series may have further members that aren't given here. A pair of members is compared in the methods that have both. The methods disagree on it if two put it in opposite orders, each by more than any stated margin, and it's otherwise too close to tell if one is within that margin. Signs are counted likewise. A percentage is null where the mean size is within the margin. Agreement between methods doesn't show that they're right.", "quantities": [{"quantity": "the reaction's enthalpy at 298 K, in kJ/mol", "methods_and_checks": ["Single points, in Gaussian bases, on PBE0-D3(BJ) structures, with shared vibrational and spin–orbit terms. CCSD(T) is in a triple-zeta basis, with MP2's correction to quadruple zeta. A member may never have been made. The check that follows covers only the members that are marked as within it. On 36 measured main-group bond enthalpies (nearly all to H, halogens or alkyls, and none of them to Ga or In), ωB97M-V is off by a mean of 10 kJ/mol (3.1%), and passes the marks that were set beforehand."], "members": [{"member": "BiH3", "ωB97M-V": 243.2, "PBE0-D3(BJ)": 238.8, "r²SCAN-D4": 240.0, "ωB97M(2)": 245.0, "CCSD(T)": 246.1}, {"member": "BiH2", "note": "BiH has a degenerate ground state, whose spin–orbit lowering (about 30 kJ/mol to first order) is treated only roughly, and may be missed in part or wholly. Every method shares that error.", "ωB97M-V": 205.5, "PBE0-D3(BJ)": 199.9, "r²SCAN-D4": 201.8, "ωB97M(2)": 204.0, "CCSD(T)": 203.4}, {"member": "BiH", "note": "BiH has a degenerate ground state, whose spin–orbit lowering (about 30 kJ/mol to first order) is treated only roughly, and may be missed in part or wholly. Every method shares that error.", "ωB97M-V": 212.1, "PBE0-D3(BJ)": 206.9, "r²SCAN-D4": 210.9, "ωB97M(2)": 208.3, "CCSD(T)": 206.6}], "agreement": {"margin": 4.0, "all methods": {"on_each_member's_sign": {"agree": 3, "disagree": 0}, "on_each_pair's_order": {"agree": 2, "disagree": 0, "too_close_to_tell": 1}}, "PBE0-D3(BJ) against ωB97M-V": {"on_each_member's_sign": {"agree": 3, "disagree": 0}, "on_each_pair's_order": {"agree": 3, "disagree": 0}, "mean_difference": -5.07, "mean_absolute_difference_as_percent_of_the_mean_size": 2.3, "mean_absolute_difference_in_changes_between_members_as_percent_of_their_mean_size": 3.2}, "r²SCAN-D4 against ωB97M-V": {"on_each_member's_sign": {"agree": 3, "disagree": 0}, "on_each_pair's_order": {"agree": 3, "disagree": 0}, "mean_difference": -2.7, "mean_absolute_difference_as_percent_of_the_mean_size": 1.2, "mean_absolute_difference_in_changes_between_members_as_percent_of_their_mean_size": 6.6}, "ωB97M(2) against ωB97M-V": {"on_each_member's_sign": {"agree": 3, "disagree": 0}, "on_each_pair's_order": {"agree": 3, "disagree": 0}, "mean_difference": -1.17, "mean_absolute_difference_as_percent_of_the_mean_size": 1.1, "mean_absolute_difference_in_changes_between_members_as_percent_of_their_mean_size": 14.9}, "CCSD(T) against ωB97M-V": {"on_each_member's_sign": {"agree": 3, "disagree": 0}, "on_each_pair's_order": {"agree": 2, "disagree": 0, "too_close_to_tell": 1}, "mean_difference": -1.57, "mean_absolute_difference_as_percent_of_the_mean_size": 1.6, "mean_absolute_difference_in_changes_between_members_as_percent_of_their_mean_size": 22.3}}}, {"quantity": "the length of the bond that breaks, in Å", "methods_and_checks": ["Relaxed in PBE0-D3(BJ), in the DFT code. On 33 measured gas-phase bond lengths, PBE0-D3(BJ) is off by a mean of 0.009 Å (0.5%), and passes the marks that were set beforehand."], "members": [{"member": "BiH3", "PBE0-D3(BJ)": 1.785}, {"member": "BiH2", "PBE0-D3(BJ)": 1.788}, {"member": "BiH", "PBE0-D3(BJ)": 1.792}]}]}